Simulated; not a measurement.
{"formula": "CoTeSe", "space_group": "P3m1", "property": "optical response and colour of a metal", "method": {"name": "r²SCAN+rVV10", "program": "dft", "known_error": "In our tests on 21 metals, its reflectance near 633 nm missed the measured one by 4 percentage points in the median, but by 19 to 28 in copper, TiN and AuAl₂, and in an earlier test by 38 in VN."}, "notes": ["The spectrum is that of independent particles, without local fields or spin–orbit coupling. The free electrons' damping isn't calculated, but taken as 0.1 eV. The transitions between bands are smeared by 0.1 eV, and their lifetimes, which would smooth peaks and dips, are left out.", "A reflectance is a flat surface's at normal incidence, and the colour is that of its mirror reflection in daylight. They and ε are means over polarisations. The film is free-standing and has that mean ε, and the sunlight is AM1.5G. The sphere is far smaller than the wavelength, and a value for a range is a mean over photon energy. The dip is the lowest clear local minimum from 390 to 750 nm, and its place is only rough.", "Local fields would change ε most for light polarised perpendicular to its layers.", "The lowest plasmon is taken as the first energy at which ε₁ rises through zero with an ε₂ under 2, or under 5 if that zero is sharp. The strongest peak of energy loss can lie far higher."], "values": {"unscreened_plasma_energy_of_free_electrons_eV": 4.45, "least_unscreened_plasma_energy_over_polarisations_eV": 3.17, "polarisation_of_plasmon_and_onset": "across c", "lowest_plasmon_eV": 6.57, "interband_onset_eV": null, "reflectance_percent": {"450 nm": 51, "550 nm": 53, "633 nm": 51, "650 nm": 49}, "permittivity_at_633_nm": {"ε1": 3.8, "ε2": 20}, "dip_in_reflectance": {"wavelength_nm": 700, "reflectance_percent": 47}, "interband_ε2": {"0.5 eV": 27, "0.75 eV": 25, "1 eV": 33, "1.25 eV": 21, "1.5 eV": 15, "2 eV": 20, "3 eV": 9.4, "5 eV": 6.3}, "colour_CIELAB": {"L*": 78, "a*": -2, "b*": 2, "C*": 3}, "sunlight_absorbed_by_an_opaque_piece_percent": 45, "daylight_through_a_10_nm_film_percent": 24, "width_of_hyperbolic_range_eV": 0.0, "absorption_of_a_small_sphere_in_water_um2_per_um3": {"400 to 700 nm": 18, "700 to 1350 nm": 6.6}, "mean_interband_ε2_from_800_to_2500_nm": 24}, "structure": {"cell": {"a": 3.596, "c": 5.375}, "sites": [["Co", "1a", 0, 0, 0], ["Te", "1b", "1/3", "2/3", 0.2674], ["Se", "1c", "2/3", "1/3", 0.7865]], "relaxed_in": "r²SCAN+rVV10", "starting_structure": "a calculated one from the Materials Project"}, "ground_state": {"method": "r²SCAN+rVV10", "program": "dft", "energy_above_hull_meV_per_atom": 54, "magnetic_order": "none"}, "notes_on_the_results": {"notes": ["The free electrons' plasma energy is 4.45 eV (5.0 across c and 3.2 along c). The plasmon is given for light polarised across c, where the crystal conducts best. That polarisation's ε₁ first rises through zero at 1.60 eV, but with an ε₂ of 16 that is too damped to count as a plasmon. The lowest zero that is sharp, or has little loss, is the plasmon at 6.57 eV. By axis, the lowest plasmons are: 6.57 eV (a zero at 1.60 eV is too damped) across c and none under 8 eV (a zero at 0.59 eV is too damped) along c.", "Up to 8 eV, the mean ε₂ of the transitions between bands has local peaks of 33 at 1.0 eV, 20 at 2.0 eV, 11 at 3.8 eV and 6.4 at 5.6 eV. For light polarised across c, the ε₂ of the transitions between bands is already over 1 at 0.3 eV, the lowest energy that is looked at, so no onset is given. A clear window, in which it stays under 1 just above the plasmon, is looked for only where the plasmon lies under 5 eV.", "At 633 nm, depending on the polarisation, it reflects 54% across c and 44% along c, a contrast of 10 points.", "The absorption of a small sphere of it in water has no strong, clear peak between 0.5 and 5 eV, but rises to 76 μm² per μm³ by 5 eV. The sphere's plasmon needs ε₁ near −3.5 and a small ε₂.", "From 2.03 eV to 3.93 eV, ε₁ is negative for one polarisation and positive for another, and that is the widest of several such stretches. But to count as hyperbolic it has to be larger in size than ε₂ in both, and no such range is 0.05 eV wide. Within that stretch it comes nearest at 3.78 eV, where ε is −2.8 + 8.8i across c and 5.7 + 17i along c."]}, "run_times": {"this_property": ["r²SCAN+rVV10 single point with independent-particle optics (3 atoms, 1,176 k-points, 49 bands, k·p interpolation between the k-points): 49 s on 4 vCPUs (Intel Xeon)."]}}